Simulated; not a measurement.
{"formula": "BaCuHg2F8", "space_group": "P-1", "property": "relaxed structure and formation energy", "method": {"name": "r²SCAN", "program": "our DFT code", "known_error": "On oxides and halides in our tests, it missed measured formation enthalpies by 0.07 eV per atom and volumes by 1% on average. Its competing phases and elements may have used any of our builds. Put on one zero, their energies agreed within 0.13 meV per atom in nine of ten, but about one magnetic run in fifty ended in another state."}, "notes": ["The values with spin–orbit coupling rest on a further run, with no atom moved and the spins started along c. All the others leave it out. In our tests on six compounds, our DFT code and VASP differed by 0.01 eV per atom on average in the coupling's effect on the formation energy.", "The hull is built from a list of measured and predicted phases of these elements, in the same method. Most of those were relaxed by a learned potential and then loosely by DFT, which in a few left the potential's cell as it was.", "In our tests the cohesive energies of 22 transition metals missed by 0.4 eV per atom on average, and a compound carries its elements' errors in proportion.", "A label such as F1 counts that element's sites, in the structure's order.", "The formation energy is relative to bcc Ba, fcc Cu, solid Hg and F₂ molecules.", "Our list of phases has no other structure of this formula, so none was compared.", "Its gap is called direct or indirect in the zone of the magnetic cell, which is twice as large as the crystal's primitive cell and folds its bands.", "r²SCAN can choose the wrong magnetic order, or give one to a crystal that really has none."], "caution": "Some of these results are doubtful; see the notes after them.", "values": {"formation_energy_eV_per_atom": -2.266, "energy_above_hull_meV_per_atom": 60, "cohesive_energy_eV_per_atom": 3.42, "band_gap_eV": 1.93, "gap_is_direct": false, "least_direct_gap_eV": 1.95, "density_g_per_cm3": 6.81, "volume_Å3_per_atom": 15.31, "magnetic_order": "antiferromagnetic", "kind_of_order_is_decided_in_this_method": true, "net_moment_μB_per_formula_unit": 0.0, "formation_energy_with_spin_orbit_eV_per_atom": -2.256, "band_gap_with_spin_orbit_eV": 1.9, "dimensions_of_bonding": 3, "is_polar": false, "nearest_neighbours_Å": {"Cu–F": 1.86, "Hg–F": 2.27, "Ba–F": 2.55}, "neighbours": {"Ba": "8 F at 2.55 to 2.73 Å", "Cu": "4 F (2 at 1.86 and 2 at 1.93 Å) [CuF₄ square]", "Hg": "7 F at 2.27 to 2.50 Å", "F1": "2 Hg at 2.27 and 2.33 Å (138° apart) and 1 Ba at 2.73 Å", "F2": "1 Cu at 1.86 Å, 1 Hg at 2.36 Å and 1 Ba at 2.64 Å", "F3": "1 Cu at 1.93 Å and 2 Hg at 2.34 and 2.50 Å", "F4": "2 Hg at 2.37 and 2.46 Å and 2 Ba at 2.55 and 2.66 Å"}, "shortest_distances_of_other_pairs_Å": {"Cu–Hg": 3.68, "Hg–Hg": 3.77, "Ba–Cu": 3.9, "Ba–Hg": 3.97}, "lowest_mixture_of_other_formulas": [{"formula": "HgF2", "space_group": "Fm-3m", "share_of_atoms": 0.5, "formation_energy_eV_per_atom": -1.614, "structure_is_from": "the Materials Project"}, {"formula": "Ba6Cu11F34", "space_group": "P-1", "share_of_atoms": 0.266, "formation_energy_eV_per_atom": -2.689, "structure_is_from": "the Materials Project"}, {"formula": "Ba2CuF6", "space_group": "Cmce", "share_of_atoms": 0.234, "formation_energy_eV_per_atom": -3.434, "structure_is_from": "the Materials Project"}], "energy_above_that_mixture_meV_per_atom": 60}, "structure": {"cell": {"a": 4.305, "b": 5.498, "c": 7.809, "alpha": 90, "beta": 84.56, "gamma": 87.07}, "sites": [["Ba", "1a", 0, 0, 0], ["Cu", "1b", 0, 0, 0.5], ["Hg", "2i", 0.445, 0.497, 0.2631], ["F", "2i", 0.0685, 0.357, 0.7581], ["F", "2i", 0.1879, 0.1279, 0.2982], ["F", "2i", 0.3274, 0.7486, 0.5051], ["F", "2i", 0.4966, 0.2662, 0.0047]], "relaxed_in": "r²SCAN", "before_relaxation": {"source": "a calculated one from the Alexandria database", "space_group": "P-1", "cell": {"a": 4.313, "b": 5.616, "c": 8.186, "alpha": 89.95, "beta": 86.99, "gamma": 87.07}, "sites": [["Ba", "1a", 0, 0, 0], ["Cu", "1b", 0, 0, 0.5], ["Hg", "2i", 0.4397, 0.4923, 0.2683], ["F", "2i", 0.0754, 0.3528, 0.7704], ["F", "2i", 0.141, 0.1346, 0.3024], ["F", "2i", 0.338, 0.7495, 0.4896], ["F", "2i", 0.4968, 0.2644, 0.038]]}}, "notes_on_the_results": {"notes": ["DFT reaches this structure both by itself and after a learned potential has taken the relaxation's first steps. No distortion of lower symmetry was looked for, except any that an order of spins or orbitals brings, so the crystal may be unstable against one.", "Through its 8 F, Ba shares edges with 2 Ba and 6 Hg, and corners with 2 Cu and 2 Hg. Through its 4 F, Cu shares corners with 2 Ba and 6 Hg. Through its 7 F, Hg shares edges with 3 Ba and 2 Hg, and corners with 1 Ba, 3 Cu and 2 Hg.", "Without a U, the gap in r²SCAN of a compound with moments on an open d shell can be several times too narrow."]}, "run_times": {"relaxation_and_ground_state": ["The learned potential PET-MAD, first guess at the structure, which DFT may not use (12 atoms): 22 s on 4 vCPUs (Intel Xeon).", "Our DFT code, r²SCAN single point, 5 runs (12 atoms): from 9 s (48 k-points, light settings) to 26 s (64 k-points, spin-polarised, light settings) on 4 vCPUs (Intel Xeon), summing to 88 s.", "Our DFT code, r²SCAN single point, 7 runs (24 atoms, spin-polarised, light settings): from 8 s to 22 s (both of those: 32 k-points) on 16 vCPUs (Intel Xeon), summing to 74 s.", "Our DFT code, r²SCAN relaxation, 6 runs (spin-polarised): from 12 s (12 atoms, 48 k-points, 3 steps) to 47 s (24 atoms, 108 k-points, 2 steps) on 16 vCPUs (Intel Xeon), summing to 2.4 min.", "Our DFT code, r²SCAN single point with band energies, 3 runs (24 atoms, spin-polarised): from 10 s (16 k-points, bands at 13 k-points) to 54 s (108 k-points, bands at 108 k-points) on 16 vCPUs (Intel Xeon), summing to 91 s.", "Our DFT code, r²SCAN+SOC single point with band energies (24 atoms, 16 k-points, bands at 13 k-points): 39 s on 16 vCPUs (Intel Xeon).", "Together these used 1.7 vCPU-hours."]}}